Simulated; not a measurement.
{"material": "amorphous Hf₆₂Nb₂₃Sc₁₀Zr₅ oxide", "nominal_atomic_percent": {"Hf": 20.23, "Nb": 7.5, "O": 67.37, "Sc": 3.26, "Zr": 1.63}, "how_its_cells_were_made": "The learned potential PET-MAD-S 1.6 cooled 6 melts of about 99 atoms (starting temperature 4200 to 4400 K) at 92 to 97 K/ps, with its pressure corrected to DFT's, to 45% of their starting temperature, and then to 300 K in a few ps. VASP, in r²SCAN+rVV10 without spin, then relaxed each glass's atoms and volume at 0 K. Springs kept the hot anions from pairing. So fast a quench leaves more disorder than a real glass has, and the composition may really crystallise or unmix.", "cell": "Number 5 of 6. One cell's values scatter about the glass's.", "atoms_in_the_cell": {"Hf": 20, "Nb": 8, "O": 68, "Sc": 4, "Zr": 1}, "structure": {"method": "A learned potential's quench, last relaxed in r²SCAN+rVV10 by our DFT code.", "cubic_cell_side_angstrom": 10.676, "positions_angstrom": {"Hf": [[6.02, 0.14, 7.14], [4.18, 7.24, 1.58], [2.02, 5.96, 9.95], [3.95, 9.5, 4.15], [7.83, 3.17, 8.96], [2.59, 1.96, 3.92], [8.31, 3.19, 2.27], [4.37, 8.6, 9.05], [6.68, 5.92, 6.85], [10.43, 10.45, 4.11], [8.76, 2.76, 5.68], [3.09, 2.79, 10.32], [6.26, 6.33, 3.83], [8.1, 9.17, 2.08], [5.05, 3.25, 6.15], [0.77, 4.45, 1.96], [5.28, 5.31, 9.68], [9.8, 5.44, 7.78], [2.84, 0.76, 7.12], [3.28, 10.35, 0.97]], "Nb": [[6.61, 0.87, 0.35], [7.86, 6.0, 0.88], [0.88, 7.91, 1.92], [4.89, 3.72, 2.36], [8.88, 8.29, 5.89], [3.34, 6.75, 6.21], [0.2, 5.19, 4.81], [0.14, 0.95, 1.05]], "O": [[2.14, 6.24, 1.5], [8.61, 9.25, 4.16], [6.14, 9.47, 8.69], [4.16, 9.87, 7.31], [10.08, 1.19, 5.59], [4.72, 1.66, 7.39], [10.43, 9.35, 5.93], [10.34, 0.64, 9.99], [9.3, 4.16, 4.19], [9.45, 4.28, 9.27], [6.27, 2.33, 2.03], [3.98, 4.87, 6.69], [5.21, 8.02, 3.24], [2.81, 2.61, 5.91], [7.59, 7.0, 5.18], [0.72, 8.81, 3.52], [1.06, 5.55, 8.26], [2.66, 0.21, 5.15], [6.81, 1.93, 5.96], [6.65, 10.58, 2.26], [6.25, 4.68, 5.23], [0.0, 3.99, 6.45], [8.06, 2.16, 0.39], [3.11, 3.08, 2.18], [2.35, 2.3, 8.51], [4.49, 5.51, 2.93], [1.0, 7.61, 10.38], [3.81, 6.83, 10.22], [6.76, 1.3, 9.13], [3.0, 7.43, 7.9], [9.77, 9.18, 8.64], [7.13, 4.58, 10.38], [6.08, 4.12, 8.08], [5.9, 6.43, 0.72], [10.33, 2.7, 1.71], [9.36, 4.94, 1.49], [5.19, 6.95, 5.72], [3.41, 4.54, 9.13], [9.54, 0.01, 2.2], [2.86, 8.08, 5.03], [10.11, 6.63, 5.84], [4.75, 2.67, 4.14], [9.8, 8.09, 1.51], [8.93, 1.98, 7.69], [4.65, 1.14, 0.17], [1.13, 9.81, 1.0], [8.21, 4.43, 6.95], [2.88, 9.85, 9.65], [7.98, 9.76, 6.88], [1.15, 10.63, 7.79], [2.92, 8.7, 2.25], [1.27, 3.73, 3.77], [5.57, 10.35, 5.1], [1.56, 4.12, 0.13], [1.91, 5.58, 5.63], [6.89, 4.68, 2.57], [0.32, 6.14, 3.14], [8.34, 7.07, 7.58], [7.6, 7.2, 2.44], [4.71, 3.88, 0.47], [5.76, 6.84, 8.45], [3.86, 0.44, 2.87], [8.19, 1.91, 3.8], [1.05, 0.97, 3.12], [4.75, 8.99, 0.46], [2.01, 1.37, 0.57], [7.68, 9.87, 0.13], [8.41, 7.07, 10.23]], "Sc": [[6.28, 1.14, 3.84], [2.13, 4.01, 7.31], [0.87, 9.47, 9.6], [7.93, 8.62, 9.06]], "Zr": [[9.89, 0.21, 7.49]]}}, "density": {"method": "The volume that VASP's r²SCAN+rVV10 gave after the learned potential's quench.", "known_error": "It was 4% from the measured density (root mean square) in 45 oxide glasses and dense films.", "g_per_cm3": 7.74}, "thermal_conductivity": {"method": "Calculated by the harmonic theory of Allen and Feldman, in r²SCAN+rVV10 without spin, by our plane-wave PAW DFT code. That relaxed the cell's atoms again at its volume, to 0.003 eV/Å, and found its force constants by perturbation theory, at 500 eV and Γ. They were interpolated to 4×4×4 wavevectors, with the long-ranged forces of the Born charges. A mode's diffusivity sums its couplings to the others by the heat flux, and we gave that sum's delta function a Gaussian's standard deviation of 1.2 meV, which is four spacings of the lower half of the modes. The modes have Bose–Einstein statistics, and the structure is frozen at every temperature. Anharmonicity, the long free paths of sound waves, any electrons' heat and a film's interfaces are left out.", "known_error": "It usually reads low, and it failed its check on films. For about 55 bulk oxide glasses at room temperature, it gave a median 0.8 of the measured value, and 0.65 to 1.1 for eight in ten. About a quarter of those were measured as diffusivities, which we multiplied by our own heat capacities. For 19 oxide and nitride films the median was 0.8 too, but that range was 0.5 to 1.6, and it predicted the changes between one laboratory's films no better than assuming none. In–Zn and In–Ga–Zn oxides read 0.45 to 0.75, and no oxide of Hf or Zr could be checked. Other temperatures are nearly unchecked, and the cold values can be much lower still, as Si₃N₄'s was at 100 K.", "cautions": ["Some of these results are doubtful; see the notes after them."], "at_300_k_w_per_m_k": 0.898, "along_x_y_and_z_at_300_k_w_per_m_k": [0.861, 0.927, 0.905], "by_temperature_w_per_m_k": {"100 K": 0.413, "150 K": 0.592, "200 K": 0.729, "250 K": 0.827, "300 K": 0.898, "400 K": 0.986, "500 K": 1.03, "600 K": 1.06}, "notes_on_the_results": {"cautions": ["In this cell, the Bragg reflections are near or over our limit for a glass, so there may be some crystalline order."]}}, "dielectric_response": {"method": "Perturbation theory in r²SCAN+rVV10 by our DFT code, on a shifted 2×2×2 mesh, with the ions' part from the harmonic modes at Γ. One soft mode can dominate that part in a cell.", "known_error": "These weren't themselves checked against measurements. In 356 oxide cells both constants were a median 2% above those of a method in VASP, whose static constant erred by about 25% against measured oxides. That one was 1.6 to 1.8 times too high for five of nine films with much La or Zr, and only 0.4 to 0.6 of the four highest measured constants, those of Nb₂O₅, SrTa₂O₆, LaLuO₃ and a bismuth borate.", "electronic_dielectric_constant": 4.7, "static_dielectric_constant": 23.2, "mean_born_charges_e": {"Hf": 5.15, "Nb": 6.17, "O": -2.55, "Sc": 3.92, "Zr": 5.26}}, "run_times": ["r²SCAN+rVV10 relaxation, perturbation theory with a field and Allen–Feldman sums in our DFT code (101 atoms): 778 s on 16 vCPUs (AMD EPYC)."]}